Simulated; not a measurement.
{"formula": "Ca3Ti2O7", "space_group": "Cmc2_1", "property": "spin–orbit splittings at the band edges", "method": {"name": "r²SCAN with spin–orbit coupling", "program": "dft", "known_error": "In our tests on 11 semiconductors with no atom heavier than tellurium, r²SCAN's split-off energies were typically 5% under the measured ones (in Carrier and Wei, arXiv:cond-mat/0403409), while its gaps are usually too narrow, and its spin splittings have had only one test against measurement (Sakano et al., arXiv:1205.3005)."}, "notes": ["The bands, and so the gap, were made self-consistent with spin–orbit coupling, with no atom moved.", "Coordinates of k are in the reciprocal axes of the conventional cell.", "The remaining notes are on the crystal's structure and ground state.", "The gap in r²SCAN is typically 20 to 30% too narrow, by our tests."], "structure": {"cell": {"a": 19.387, "b": 5.406, "c": 5.451}, "sites": [["Ca", "4a", 0, 0.2463, 0], ["Ca", "8b", 0.1876, 0.2415, 0.076], ["Ti", "8b", 0.0996, 0.2499, 0.5438], ["O", "4a", 0, 0.3214, 0.5517], ["O", "8b", 0.0843, 0.0388, 0.2446], ["O", "8b", 0.1121, 0.4601, 0.8241], ["O", "8b", 0.1976, 0.1862, 0.5164]], "relaxed_in": "r²SCAN", "starting_structure": "a calculated one from the Materials Project"}, "values": {"r²SCAN_gap_without_the_coupling_eV": 2.9, "r²SCAN_gap_with_the_coupling_eV": 2.9, "valence_top_at": "near k = (1, 0.44, 0.33)", "conduction_bottom_at": "near k = (0.57, 0, 0)", "valence_spin_splitting_meV": 0, "conduction_spin_splitting_meV": 3, "conduction_spin_splitting_coefficient_α_eV_Å": "under 0.05"}, "measured": ["Measured: band gap 3.94 eV (single crystal, 300 K, optical absorption)."], "ground_state": {"method": "r²SCAN", "program": "dft", "energy_above_hull_meV_per_atom": 11, "magnetic_order": "none"}, "notes_on_the_results": {"notes": ["Without the coupling, neither edge is a threefold level that lies clear of the other bands, so no split-off energy is given.", "Spins at the valence edge: the band's two branches lie within 1 meV of each other. The edge is a valley away from the k-points at which time reversal makes them meet, so it has no Rashba coefficient.", "Spins at the conduction edge: the band's two branches lie 3.1 meV apart. The edge lies 0.138 Å⁻¹ from the zone-boundary point k = (1, 0, 0), where time reversal makes them meet, and 1.4 meV lower than the band there. Near that point they have no splitting that is linear in k, or one with a coefficient under 0.05 eV Å."]}, "run_times": {"this_property": ["r²SCAN+SOC single point with band energies (24 atoms, 36 k-points, with a search for the band edges): 15 min on 16 vCPUs (AMD EPYC)."]}}